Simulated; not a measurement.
{"formula": "Ag2CdGeTe2Se2", "space_group": "C2", "property": "surface energy and band edges", "of": {"face": "(0 0 1)", "termination": "half a plane of Cd, with Te at 0.85 Å beneath it as cut"}, "method": {"name": "r²SCAN+rVV10 on a slab, with HSE06 for the band edges that are marked so", "program": "dft", "known_error": "In our tests on ten faces, ionisation energies were on average 0.4 eV off in HSE06 and 0.8 in r²SCAN, and up to 1.1 and 1.7 too low (MgO), and seven faces' affinities 0.3 and 0.4 eV off on average, and up to 0.9 and 1.2; the surface energy is untested."}, "notes": ["The cut leaves half of one plane on each side, and a face that ends in a whole plane can have very different values.", "The cut breaks 4.8 Ag–Te (2.74 Å), 2.4 Cd–Se (2.70 Å) and 2.4 Cd–Te (2.84 Å) bonds per nm², for the two new faces together.", "The slab is bare and stoichiometric. A learned potential (PET-OMat) chose its cut and starting positions, from which r²SCAN+rVV10 relaxed it, with its middle held. A reconstruction may have been missed.", "The remaining notes are on the crystal's structure and ground state.", "The ground state's two gaps alone don't show whether spin–orbit coupling has inverted the bands.", "r²SCAN+rVV10 puts Cu's and Ag's filled d levels too high, so such a compound's gap is typically 0.6 to 1.1 eV too narrow, and can close.", "With spin–orbit coupling a gap in r²SCAN+rVV10 is usually too narrow, unless the bands are inverted, so it needn't be nearer the real one than the gap without."], "caution": "Some of these results are doubtful; see the notes after them.", "structure": {"cell": {"a": 13.625, "b": 6.096, "c": 6.067, "beta": 115.02}, "sites": [["Ag", "4c", 0.2481, 0, 0.2837], ["Cd", "2a", 0, 0.5347, 0], ["Ge", "2b", 0, 0.0522, 0.5], ["Te", "4c", 0.1307, 0.7986, 0.8459], ["Se", "4c", 0.114, 0.2608, 0.3693]], "relaxed_in": "r²SCAN+rVV10", "starting_structure": "a calculated one from the Open Quantum Materials Database", "slab": {"atoms": 64, "thickness_A": 22.0, "surface_cell": {"a": 6.1, "b": 13.63, "gamma": 90.0}}}, "values": {"surface_energy_J_per_m2": 0.46, "ionisation_energy_eV": 5.23, "electron_affinity_eV": 4.91, "ionisation_energy_hse06_eV": 5.55, "electron_affinity_hse06_eV": 4.75, "gap_at_face_eV": 0.33, "tensile_surface_stress_averaged_over_directions_N_per_m": 0.2, "outer_atoms_move_out_from_slab_middle_A": {"Cd": -1.68}}, "ground_state": {"method": "r²SCAN+rVV10", "program": "dft", "energy_above_hull_meV_per_atom": 34, "magnetic_order": "none"}, "notes_on_the_results": {"notes": ["Relaxing forms new Ag–Cd bonds of 2.90 Å.", "It moves Cd atoms by up to 1.7 Å, so the values are of a face that has rearranged, and may no longer end as it was cut.", "The values leave out spin–orbit coupling, which takes the crystal's gap from 0.33 to 0.22 eV, and can move both band edges. If it inverts the bands, the real face may have states that cross the gap."]}, "run_times": {"this_property": ["The learned potential PET-OMat, first guess at the structure, which DFT may not use (8 atoms): 9 s on 4 vCPUs (Intel Xeon).", "The learned potential PET-OMat, screening and relaxations of candidate slabs, 3 runs (at most 128 atoms): from 90 s (1 face) to 3.7 min (15 faces) on 16 vCPUs, summing to 6.7 min.", "r²SCAN+rVV10 relaxation in a fixed cell, 2 runs (16 k-points, cell with vacuum): 1.7 min (24 atoms, 6 steps) and 2.1 min (32 atoms, 5 steps) on 4 vCPUs (AMD EPYC 9R45).", "r²SCAN+rVV10 relaxation in a fixed cell, 5 runs (cell with vacuum): from 47 s (24 atoms, 12 k-points, 7 steps) to 3.1 min (48 atoms, 8 k-points, 11 steps) on 16 vCPUs (AMD EPYC), summing to 11 min.", "r²SCAN+rVV10 single point, 5 runs: from 23 s (8 atoms, 150 k-points) to 1.8 min (24 atoms, 25 k-points, cell with vacuum) on 4 vCPUs, summing to 5.0 min.", "r²SCAN+rVV10 single point, 10 runs: from 19 s (24 atoms, 9 k-points, cell with vacuum) to 1.9 min (64 atoms, 15 k-points, cell with vacuum) on 16 vCPUs (AMD EPYC), summing to 9.4 min.", "r²SCAN+rVV10 single point with band energies, 3 runs (cell with vacuum): from 73 s (32 atoms, 25 k-points, bands at 16 k-points) to 2.9 min (64 atoms, 15 k-points, bands at 14 k-points) on 16 vCPUs (AMD EPYC), summing to 5.4 min.", "r²SCAN+rVV10 single point with band energies (8 atoms, 75 k-points, bands at 1 k-point): 26 s on 4 vCPUs (Intel Xeon Platinum 8259CL).", "HSE06 single point with band energies (8 atoms, 75 k-points, bands at 2 k-points): 30 s on 16 vCPUs (AMD EPYC).", "HSE06 single point, 3 runs: from 60 s (8 atoms, 75 k-points) to 18 min (24 atoms, 9 k-points, cell with vacuum) on 16 vCPUs (AMD EPYC), summing to 34 min.", "HSE06 single point (48 atoms, 6 k-points, cell with vacuum): 3.7 h on 32 vCPUs (AMD EPYC).", "Together these used 138 vCPU-hours.", "These runs were for 4 cuts of its faces together."]}}